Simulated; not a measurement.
{"fragment": "SiHI2", "formula": "SiHI2", "covered_by": "Ni*, 24 in the cell, or 22.9 a nm²", "face": "δ-Ni₂Si(100)", "about": "Part of a network of reactions for the thermal atomic layer deposition of Ni2Si on itself. The slab was cut from the crystal at rev-vdW-DF2's lattice (a = 5.016, b = 3.715, c = 7.040 Å), and is 6.9 Å thick, with its lowest 44% of atoms held and Ni outermost. In rev-vdW-DF2 it had the lowest surface energy, by only 1 to 3%, of 57 endings of 9 low-index faces that aren't polar, each in its smallest cell, at chemical potentials midway between those of the film's equilibria with its two neighbouring solids. In rev-vdW-DF2's tests of this slab with Cl, CO and an adatom, a finer k-mesh than the energies' moved an energy of adsorption by up to 0.007 eV (0.5%), a wider cell (where the site was the same) by 0.009 eV (0.7%), and more held layers by 0.07 eV (5.0%), where the percentages are of those energies' mean size. The film is taken to be this form of the crystal, though it may grow in another, or be amorphous.", "method": "Plane-wave PAW DFT in our DFT code. rev-vdW-DF2 made the structures and vibrations, from starts that learned potentials proposed, and r²SCAN+rVV10, optB88-vdW and RPBE are single points on those structures. optB88-vdW is close kin to rev-vdW-DF2, so their agreement shows little. RPBE has no dispersion, so it binds large fragments too weakly, to the slab and to each other. A star marks what is adsorbed. Energies are electronic, with no zero-point energy unless they say so. PET-MAD ran with D3 dispersion. The slab is Ni48Si24, with its lowest 32 atoms held, in a cell of 1.05 nm² by 25 Å, with a dipole correction. Its k-mesh is 2×2 shifted for structures and 3×3 for energies, which are extrapolated from a Gaussian smearing of 0.2 eV. Each energy had a search for lower electronic states. rev-vdW-DF2's also tested for a magnet, and the other methods have spin only where it found one. In a bond or a structure the slab's atoms are marked (s) and the layer's (l), and z is from the slab's highest atom under the layer alone. Atoms count as bonded within 1.22 times the sum of their covalent radii plus 0.1 Å, and hollows of different stacking aren't told apart. Wavenumbers are with the slab held still, so by the reduced mass the stretch of a bond to one of its atoms is too low, by up to about half where that atom is much the lighter. The layer is held still too, so the stretch of a heavy atom's bond to one of its light atoms can be several times too low. The layer serves as the surface. Its atoms stay near their places in the lowest arrangement found in which all touch the slab, and none of the slab's moves by over about 1.8 Å. Each energy is taken against that layer alone. Whatever the equation names is added to the whole layer. Whether such a layer would form, or last at a process's temperature, isn't tested here.", "the_layer_alone_in_rev-vdW-DF2": {"copies_by_their_bonds": {"Ni to 1 Ni": 8, "Ni to 3 Ni and 2 Si": 4, "Ni to 3 Ni": 4, "Ni to 1 Ni and 1 Si": 4, "Ni to 4 Ni and 1 Si": 4}, "contacts_of_bonding_length_between_copies": {"Ni–Ni": 72}}, "known_errors": ["Against 9 binding energies of H, O and small molecules on Ru, Rh and Ir, derived from measurements, the mean absolute error was 0.33 eV (29% of the mean size) in rev-vdW-DF2, 0.49 (43%) in r²SCAN+rVV10, 0.33 (29%) in optB88-vdW and 0.29 (25%) in RPBE. In rev-vdW-DF2, all of them were too strong. RPBE's error is mostly that of NH₃ and two alkanes, which it binds too weakly or not at all. In rev-vdW-DF2, 7 differences between them of over 0.2 eV (0.61 on average) were 25% off, and 100% had the right sign. So rev-vdW-DF2 missed our pass mark (0.2 eV and 25%, with differences under 50% off and 85% right in sign). Trends between faces are barely tested. No measured case had a halogen, a precursor or a large ligand, or was on Mo or a compound.", "That check is of clean faces. Among spectators only two values were checked, water's binding among O on Ru and CO's barrier to burning among O on Rh (with 0.44 of a layer, against the measured 0.5), and the mean absolute error was 0.18 eV (20% of the mean size) in rev-vdW-DF2, 0.33 (37%) in r²SCAN+rVV10, 0.18 (21%) in optB88-vdW and 0.27 (30%) in RPBE. These are too few for a pass.", "A lower arrangement may exist. A fragment that is no step's reactant has seldom had such a start.", "Of 161 random states and tops on covered faces, a search twice as long from another seed found one lower by over 0.1 eV for 29 (18%), by 1.12 eV at most, and only a higher one for 25. It found one for 1 of the 2 that had none.", "In 14 random cases with no spin in the narrower cells, VASP's r²SCAN+rVV10 gave the saddles' heights over their two ends within 0.008 eV of this program's on average (1.0% of their mean size), and 0.04 eV at worst."], "search": "The learned potential PET-MAD relaxed 112 starts. Another learned potential relaxed the lowest again, with more starts. DFT relaxed 4 of the proposed structures.", "reaction": "2 HI(g) + SiH4(g) → SiHI2* + 2.5 H2(g)", "its_energy_eV": {"covered": {"rev-vdW-DF2": -4.23, "r²SCAN+rVV10": -4.4, "optB88-vdW": -4.19, "RPBE": -3.0, "range": "1.40 eV, 35% of their mean size (0.21 eV without RPBE)", "signs": "agree"}}, "in_rev-vdW-DF2": {"bonded": "I to 2 Ni; Si to 2 Ni; H to 1 Ni", "bonds_to_the_slab_Å": {"I1–Ni(l)": [2.55, 2.58], "Si2–Ni(l)": [2.15, 2.2], "H3–Ni(l)": [1.61]}, "own_bonds_Å": {"I1–Si2": 2.71, "Si2–H3": 1.68, "Si2–I4": 2.49}, "bader_charge_e": 0.15, "bader_charges_e": {"I1": -0.22, "Si2": 1.28, "H3": -0.46, "I4": -0.44}, "work_function_eV": {"the_layer_alone": 4.95, "with_it": 4.88}, "moment_of_the_cell_μB": {"the_layer_alone": 10.81, "with_it": 8.94}, "wavenumbers_cm-1": "19 29 50 54 94 108 212 256 407 447 1011 1528", "structure_Å": "I1 0.00 0.00 4.34; Si2 -1.82 1.89 3.69; H3 -3.18 0.95 3.97; I4 -1.79 3.32 5.72; Ni(l) 0.96 0.32 1.97; Ni(l) -0.71 -1.43 2.36; Ni(l) -1.75 2.88 1.78; Ni(l) -3.43 1.12 2.39"}, "notes": ["So that value says nothing of the layer's effect, and isn't given."], "doubts": ["Some of these results are doubtful; see the notes after them."], "notes_on_the_results": {"doubts": ["SiHI2* has a moment in r²SCAN+rVV10 that differs from rev-vdW-DF2's by over 2 μB, so that energy may include the slab's own magnetism.", "In rev-vdW-DF2 3 of 4 starts of SiHI2* didn't stay as they were. The lowest of those became H* + 2 I* + Si*, 2.47 eV below the given state, which may be short-lived.", "The layer alone has a moment in r²SCAN+rVV10 that differs from rev-vdW-DF2's by over 2 μB, so that energy may include the slab's own magnetism."]}, "run_times": ["a search for a fragment's layers with the learned potential PET-MAD (97 atoms): 2,556 s on 16 vCPUs (AMD EPYC).", "anneals by molecular dynamics, and relaxations with a learned potential, and not DFT (96 atoms): 114 s on one shared H100.", "relaxations with a learned potential, and not DFT, 2 runs (96 to 100 atoms): 1 to 12 s each on one shared H100.", "rev-vdW-DF2 relaxation of a slab in our DFT code, 8 runs (96 to 100 atoms): 242 to 1,032 s each on 16 vCPUs (AMD EPYC, Intel Xeon).", "rev-vdW-DF2 single point on a slab in our DFT code, with a search for lower electronic states, 4 runs (96 to 100 atoms): 265 to 910 s each on 16 vCPUs (AMD EPYC, Intel Xeon).", "a search for a fragment's poses with the learned potential PET-MAD (100 atoms): 467 s on 16 vCPUs (Intel Xeon).", "r²SCAN+rVV10 single point on a slab in our DFT code, with a search for lower electronic states, 2 runs (96 to 100 atoms): 1,243 to 1,370 s each on 16 vCPUs (AMD EPYC, Intel Xeon).", "optB88-vdW single point on a slab in our DFT code, with a search for lower electronic states, 2 runs (96 to 100 atoms): 399 to 943 s each on 16 vCPUs (Intel Xeon).", "RPBE single point on a slab in our DFT code, with a search for lower electronic states, 2 runs (96 to 100 atoms): 274 to 813 s each on 16 vCPUs (AMD EPYC, Intel Xeon).", "rev-vdW-DF2 force constants of an adsorbate by finite differences in our DFT code (100 atoms): 2,101 s on 16 vCPUs (Intel Xeon)."]}